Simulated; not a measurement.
{"series": "the step X• + NH₃ → X–NH₂ + H (X is the site's own atom), at the dangling bonds in a stack of SiO₂ on relaxed Si₀.₇₅Ge₀.₂₅(001)", "what_changes": "the site", "about": "These values are gathered from the members' own records, and the series may have further members that aren't given here. A pair of members is compared in the methods that have both. The methods disagree on it if two put it in opposite orders, each by more than any stated margin, and it's otherwise too close to tell if one is within that margin. Signs are counted likewise. A percentage is null where the mean size is within the margin. Agreement between methods doesn't show that they're right.", "quantities": [{"quantity": "the reverse barrier, in eV", "methods_and_checks": ["Plane-wave PAW DFT, with waves that fade out about a cutoff of 510 eV and end at 561, the one k-point (¼, ¼, ¼) and 0.01 eV of Gaussian smearing. A learned potential proposed each route, and r²SCAN and HSE06 each relaxed its ends and its elastic band, unless a member's note says otherwise. The other hybrids are single points on HSE06's path, and the other functionals on r²SCAN's. Each member has its own lowest route, so the partner atoms can differ, as well as what the series changes. A route has a start and an end. Each is this route's own local minimum, with the reactants or the products side by side, and their lowest form can lie well under it. A site alone was relaxed once from the clean stack's structure, with no search for lower forms. Against 10 measured activation energies of H₂'s reaction with dangling bonds and of the H's loss, with zero-point terms, HSE06 was 0.35 eV off on average (16% of their size). That missed our marks, but beat predicting no change between like cases. The others' mean misses were: HISS 0.36 eV (17%), r²SCAN 0.39 eV (18%). At the Si and Ge of a channel, its barriers counted from H₂ in the gas were on average 0.33 eV too low (21%), and its energies to free an H atom 0.48 eV too high (18%). Some of the measured barriers count from H₂ dissolved in the oxide, which could move that first error by 0.1 eV (6%) either way. Those are all in Si, SiGe, SiC or SiO₂, and no other material's, passivant's or step's energy was checked. On SiO₂ on relaxed Si₀.₇₅Ge₀.₂₅(001): The alloy's order has two planes of pure Si and two of half Ge in turn, which a trend with depth will follow."], "members": [{"member": "a dangling bond on Ge, backed by three Si, at H112, 0.5 Å into the Si₀.₇₅Ge₀.₂₅ from interface 2, relaxed Si₀.₇₅Ge₀.₂₅(001) under SiO₂", "note": "In HSE06 and r²SCAN the step between the relaxed ends differs from its name, as Ge5–N213 is bonded at both ends. In HSE06 and r²SCAN the H that is given off ends bonded to Si14, and not as a free atom. In HSE06 the program warned that an end may lie above its minimum, which would make the barrier from it too low. In r²SCAN another route's end, with the products placed otherwise, lies 0.16 eV under this one's, so the barrier from there is that much higher.", "HSE06": 0.4, "HISS": 0.47, "LC-ωPBE": 0.55, "r²SCAN": 0.4, "r²SCAN+rVV10": 0.4, "RPBE": 0.36}, {"member": "a dangling bond on Ge, backed by two Si and one Ge, at H106, 0.9 Å into the Si₀.₇₅Ge₀.₂₅ from interface 1, relaxed Si₀.₇₅Ge₀.₂₅(001) under SiO₂", "note": "In HSE06 and r²SCAN the step between the relaxed ends differs from its name, as Ge102–N213 is bonded at both ends. In HSE06 and r²SCAN the H that is given off ends bonded to Si90, and not as a free atom.", "HSE06": 0.05, "HISS": 0.12, "LC-ωPBE": 0.14, "r²SCAN": 0.04, "r²SCAN+rVV10": 0.04, "RPBE": 0.0}], "agreement": {"margin": 0.05, "all methods": {"on_each_member's_sign": {"agree": 1, "disagree": 0, "too_close_to_tell": 1}, "on_each_pair's_order": {"agree": 1, "disagree": 0}}, "HISS against HSE06": {"on_each_member's_sign": {"agree": 1, "disagree": 0, "too_close_to_tell": 1}, "on_each_pair's_order": {"agree": 1, "disagree": 0}, "mean_difference": 0.07, "mean_absolute_difference_as_percent_of_the_mean_size": 31.1, "mean_absolute_difference_in_changes_between_members_as_percent_of_their_mean_size": 0.0}, "LC-ωPBE against HSE06": {"on_each_member's_sign": {"agree": 1, "disagree": 0, "too_close_to_tell": 1}, "on_each_pair's_order": {"agree": 1, "disagree": 0}, "mean_difference": 0.12, "mean_absolute_difference_as_percent_of_the_mean_size": 53.3, "mean_absolute_difference_in_changes_between_members_as_percent_of_their_mean_size": 17.1}, "r²SCAN against HSE06": {"on_each_member's_sign": {"agree": 1, "disagree": 0, "too_close_to_tell": 1}, "on_each_pair's_order": {"agree": 1, "disagree": 0}, "mean_difference": -0.005, "mean_absolute_difference_as_percent_of_the_mean_size": 2.2, "mean_absolute_difference_in_changes_between_members_as_percent_of_their_mean_size": 2.9}, "r²SCAN+rVV10 against HSE06": {"on_each_member's_sign": {"agree": 1, "disagree": 0, "too_close_to_tell": 1}, "on_each_pair's_order": {"agree": 1, "disagree": 0}, "mean_difference": -0.005, "mean_absolute_difference_as_percent_of_the_mean_size": 2.2, "mean_absolute_difference_in_changes_between_members_as_percent_of_their_mean_size": 2.9}, "RPBE against HSE06": {"on_each_member's_sign": {"agree": 1, "disagree": 0, "too_close_to_tell": 1}, "on_each_pair's_order": {"agree": 1, "disagree": 0}, "mean_difference": -0.045, "mean_absolute_difference_as_percent_of_the_mean_size": 20.0, "mean_absolute_difference_in_changes_between_members_as_percent_of_their_mean_size": 2.9}}}, {"quantity": "the top's height over the separated reactants, with the site neutral, any molecule in the gas and any carrier at the band edge of Si₀.₇₅Ge₀.₂₅, in eV", "methods_and_checks": ["Plane-wave PAW DFT, with waves that fade out about a cutoff of 510 eV and end at 561, the one k-point (¼, ¼, ¼) and 0.01 eV of Gaussian smearing. A learned potential proposed each route, and r²SCAN and HSE06 each relaxed its ends and its elastic band, unless a member's note says otherwise. The other hybrids are single points on HSE06's path, and the other functionals on r²SCAN's. Each member has its own lowest route, so the partner atoms can differ, as well as what the series changes. A route has a start and an end. Each is this route's own local minimum, with the reactants or the products side by side, and their lowest form can lie well under it. A site alone was relaxed once from the clean stack's structure, with no search for lower forms. Against 10 measured activation energies of H₂'s reaction with dangling bonds and of the H's loss, with zero-point terms, HSE06 was 0.35 eV off on average (16% of their size). That missed our marks, but beat predicting no change between like cases. The others' mean misses were: HISS 0.36 eV (17%), r²SCAN 0.39 eV (18%). At the Si and Ge of a channel, its barriers counted from H₂ in the gas were on average 0.33 eV too low (21%), and its energies to free an H atom 0.48 eV too high (18%). Some of the measured barriers count from H₂ dissolved in the oxide, which could move that first error by 0.1 eV (6%) either way. Those are all in Si, SiGe, SiC or SiO₂, and no other material's, passivant's or step's energy was checked. On SiO₂ on relaxed Si₀.₇₅Ge₀.₂₅(001): The alloy's order has two planes of pure Si and two of half Ge in turn, which a trend with depth will follow."], "members": [{"member": "a dangling bond on Ge, backed by three Si, at H112, 0.5 Å into the Si₀.₇₅Ge₀.₂₅ from interface 2, relaxed Si₀.₇₅Ge₀.₂₅(001) under SiO₂", "note": "In HSE06 and r²SCAN the step between the relaxed ends differs from its name, as Ge5–N213 is bonded at both ends. In HSE06 and r²SCAN the H that is given off ends bonded to Si14, and not as a free atom. In HSE06 the program warned that an end may lie above its minimum, which would make the barrier from it too low. In r²SCAN another route's end, with the products placed otherwise, lies 0.16 eV under this one's, so the barrier from there is that much higher.", "HSE06": 1.82, "HISS": 1.92, "LC-ωPBE": 2.02, "r²SCAN": 1.59, "r²SCAN+rVV10": 1.35, "RPBE": 2.15}, {"member": "a dangling bond on Ge, backed by two Si and one Ge, at H106, 0.9 Å into the Si₀.₇₅Ge₀.₂₅ from interface 1, relaxed Si₀.₇₅Ge₀.₂₅(001) under SiO₂", "note": "In HSE06 and r²SCAN the step between the relaxed ends differs from its name, as Ge102–N213 is bonded at both ends. In HSE06 and r²SCAN the H that is given off ends bonded to Si90, and not as a free atom.", "HSE06": 1.28, "HISS": 1.36, "LC-ωPBE": 1.42, "r²SCAN": 0.98, "r²SCAN+rVV10": 0.72, "RPBE": 1.66}], "agreement": {"margin": 0.05, "all methods": {"on_each_member's_sign": {"agree": 2, "disagree": 0}, "on_each_pair's_order": {"agree": 1, "disagree": 0}}, "HISS against HSE06": {"on_each_member's_sign": {"agree": 2, "disagree": 0}, "on_each_pair's_order": {"agree": 1, "disagree": 0}, "mean_difference": 0.09, "mean_absolute_difference_as_percent_of_the_mean_size": 5.8, "mean_absolute_difference_in_changes_between_members_as_percent_of_their_mean_size": 3.7}, "LC-ωPBE against HSE06": {"on_each_member's_sign": {"agree": 2, "disagree": 0}, "on_each_pair's_order": {"agree": 1, "disagree": 0}, "mean_difference": 0.17, "mean_absolute_difference_as_percent_of_the_mean_size": 11.0, "mean_absolute_difference_in_changes_between_members_as_percent_of_their_mean_size": 11.1}, "r²SCAN against HSE06": {"on_each_member's_sign": {"agree": 2, "disagree": 0}, "on_each_pair's_order": {"agree": 1, "disagree": 0}, "mean_difference": -0.265, "mean_absolute_difference_as_percent_of_the_mean_size": 17.1, "mean_absolute_difference_in_changes_between_members_as_percent_of_their_mean_size": 13.0}, "r²SCAN+rVV10 against HSE06": {"on_each_member's_sign": {"agree": 2, "disagree": 0}, "on_each_pair's_order": {"agree": 1, "disagree": 0}, "mean_difference": -0.515, "mean_absolute_difference_as_percent_of_the_mean_size": 33.2, "mean_absolute_difference_in_changes_between_members_as_percent_of_their_mean_size": 16.7}, "RPBE against HSE06": {"on_each_member's_sign": {"agree": 2, "disagree": 0}, "on_each_pair's_order": {"agree": 1, "disagree": 0}, "mean_difference": 0.355, "mean_absolute_difference_as_percent_of_the_mean_size": 22.9, "mean_absolute_difference_in_changes_between_members_as_percent_of_their_mean_size": 9.3}}}]}